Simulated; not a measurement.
{"formula": "Na2Mg3(SO4)3(OH)2·4H2O", "space_group": "Cmc2_1", "property": "band gap under pressure", "method": {"name": "r²SCAN, from cells of slightly less and more volume with the shape and atoms relaxed, at 0 K", "program": "dft", "known_error": "In our tests of r²SCAN on nine mostly stiff crystals without moments, the gap's dE/d ln V was on average 1.0 eV from the measured one and its dE/dP 7 meV per GPa, though a soft crystal's error per GPa can be many times that."}, "notes": ["The remaining notes are on the crystal's structure and ground state.", "The gap in r²SCAN is typically 20 to 30% too narrow, by our tests."], "caution": "Some of these results are doubtful; see the notes after them.", "structure": {"cell": {"a": 20.384, "b": 7.267, "c": 9.848}, "sites": [["Na", "8b", 0.2826, 0.2183, 0.0443], ["Mg", "4a", 0, 0.2034, 0.2249], ["Mg", "8b", 0.0756, 0.4549, 0.5081], ["H", "4a", 0, 0.1917, 0.4705], ["H", "4a", 0, 0.4606, 0.7185], ["H", "8b", 0.0947, 0.0977, 0.6287], ["H", "8b", 0.1579, 0.1028, 0.9471], ["H", "8b", 0.1003, 0.2608, 0.7261], ["H", "8b", 0.206, -0.0112, 0.859], ["S", "4a", 0, 0.1848, 0.904], ["S", "8b", 0.1545, 0.2976, 0.2334], ["O", "4a", 0, 0.0651, 0.7855], ["O", "4a", 0, 0.076, 0.0302], ["O", "4a", 0, 0.3058, 0.4195], ["O", "4a", 0, 0.4609, 0.1396], ["O", "8b", 0.0594, 0.3044, 0.898], ["O", "8b", 0.1006, 0.1631, 0.2147], ["O", "8b", 0.1073, 0.2265, 0.6315], ["O", "8b", 0.1534, 0.4314, 0.1195], ["O", "8b", 0.1454, 0.3949, 0.3648], ["O", "8b", 0.1986, 0.0353, 0.9507], ["O", "8b", 0.218, 0.2021, 0.2355]], "relaxed_in": "r²SCAN", "starting_structure": "a calculated one from the Materials Project"}, "values": {"gap_slope_with_pressure_meV_per_GPa": null, "gap_slope_with_log_volume_eV": null, "least_direct_gap_slope_with_log_volume_eV": null, "hydrostatic_bulk_modulus_GPa": null}, "ground_state": {"method": "r²SCAN", "program": "dft", "energy_above_hull_meV_per_atom": 9, "band_gap_eV": 5.79, "magnetic_order": "none"}, "notes_on_the_results": {"notes": ["Under pressure the structure rearranges, with atoms moving by up to 0.17 Å, so the numbers that follow may be far off, and don't count as results. With 2% less and more volume (steps of 0.02 in ln V), and the shape and atoms relaxed, the pressure changes by +0.21 and −0.24 GPa, which is a bulk modulus of 11.3 GPa. Each 1% of volume changes a by 0.84%, b by 0.14% and c by 0.02%. The r²SCAN gap changes by +50 meV when squeezed and by −59 meV when stretched. Those make no single slope. The squeezed side alone gives a dE/d ln V of −2.48 eV and the stretched side −2.96, and neither counts as a result. The least direct gap changes by +40 meV when squeezed and by −49 meV when stretched. Those make no single slope. The squeezed side alone gives a dE/d ln V of −2.00 eV and the stretched side −2.47, and neither counts as a result.", "The remaining notes are on the crystal's structure and ground state.", "The crystal's relaxation moved far from the starting structure."]}, "run_times": {"this_property": ["r²SCAN relaxation in a fixed cell, 8 runs (72 atoms, 72 k-points): from 89 s (5 steps) to 4.8 min (7 steps) on 16 vCPUs (Intel Xeon), summing to 21 min.", "r²SCAN single point with band energies, 3 runs (72 atoms, 24 k-points, bands at 18 k-points): 20 to 53 s each on 16 vCPUs, summing to 1.9 min.", "Together these used 6.1 vCPU-hours."]}}